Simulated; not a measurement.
{"formula": "Sr2AgAu6Zn", "space_group": "C2/m", "property": "relaxed structure and formation energy", "method": {"name": "r²SCAN", "program": "dft", "known_error": "On alloys and other crystals with few anions or none in our tests, it missed measured formation enthalpies by 0.05 eV per atom and volumes by 1.5% on average. Its competing phases and elements may have used any of our builds. Put on one zero, their energies agreed within 0.13 meV per atom in nine of ten, but about one magnetic run in fifty ended in another state."}, "notes": ["A learned potential took the relaxation's first steps, and DFT finished it. No distortion of lower symmetry was looked for, except any that an order of spins or orbitals brings, so the crystal may be unstable against one.", "The values with spin–orbit coupling rest on a further run, with no atom moved. All the others leave it out.", "The hull is built from a list of measured and predicted phases of these elements, in the same method. Most of those were relaxed by a learned potential and then loosely by DFT, which in a few left the potential's cell as it was.", "In our tests the cohesive energies of 22 transition metals missed by 0.4 eV per atom on average, and a compound carries its elements' errors in proportion.", "The states at the Fermi level are averaged over about 0.1 eV.", "A label such as Au1 counts that element's sites, in the structure's order.", "The formation energy is relative to fcc Sr (ferromagnetic in r²SCAN, unlike the real metal; the moments lower that metal by about 8 meV per Sr atom), fcc Ag, fcc Au and hcp Zn.", "Our list of phases has no other structure of this formula, so none was compared."], "values": {"formation_energy_eV_per_atom": -0.471, "energy_above_hull_meV_per_atom": 89, "cohesive_energy_eV_per_atom": 3.32, "band_gap_eV": 0.0, "states_at_fermi_level_per_eV_per_atom": 0.35, "unenhanced_sommerfeld_coefficient_mJ_per_K2_per_mol_of_atoms": 0.84, "density_g_per_cm3": 10.79, "volume_Å3_per_atom": 23.56, "magnetic_order": "none", "formation_energy_with_spin_orbit_eV_per_atom": -0.47, "band_gap_with_spin_orbit_eV": 0.0, "states_at_fermi_level_with_spin_orbit_per_eV_per_atom": 0.37, "dimensions_of_bonding": 3, "is_polar": false, "nearest_neighbours_Å": {"Au–Zn": 2.57, "Ag–Au": 2.74, "Sr–Au": 3.26}, "neighbours": {"Sr": "9 Au at 3.26 to 3.76 Å, 2 Ag at 3.57 Å and 2 Zn at 3.73 Å", "Ag": "6 Au (4 at 2.74 and 2 at 2.77 Å) and 4 Sr at 3.57 Å", "Au1": "1 Zn at 2.64 Å, 1 Ag at 2.77 Å, 6 Au (4 at 2.87 and 2 at 3.35 Å) and 3 Sr (2 at 3.26 and 1 at 3.66 Å)", "Au2": "1 Zn at 2.57 Å, 4 Au (1 at 2.74, 1 at 2.76 and 2 at 2.87 Å), 1 Ag at 2.74 Å and 3 Sr (1 at 3.27, 1 at 3.37 and 1 at 3.76 Å)", "Zn": "6 Au (4 at 2.57 and 2 at 2.64 Å)"}, "lowest_mixture_of_other_formulas": [{"formula": "Sr2Au6Zn3", "space_group": "R-3c", "share_of_atoms": 0.367, "formation_energy_eV_per_atom": -0.593, "structure_is_from": "the Materials Project"}, {"formula": "SrAu2", "space_group": "Imma", "share_of_atoms": 0.3, "formation_energy_eV_per_atom": -0.793, "structure_is_from": "the Materials Project"}, {"formula": "SrAu5", "space_group": "P6/mmm", "share_of_atoms": 0.2, "formation_energy_eV_per_atom": -0.482, "structure_is_from": "the Materials Project"}, {"formula": "Ag3Au", "space_group": "Pm-3m", "share_of_atoms": 0.133, "formation_energy_eV_per_atom": -0.059, "structure_is_from": "the Materials Project"}], "energy_above_that_mixture_meV_per_atom": 89}, "structure": {"cell": {"a": 12.783, "b": 5.495, "c": 9.096, "beta": 132.5}, "sites": [["Sr", "4i", 0.2608, 0, 0.8072], ["Ag", "2a", 0, 0, 0], ["Au", "4i", 0.2512, 0, 0.3959], ["Au", "8j", -0.0027, 0.249, 0.7359], ["Zn", "2d", 0, 0.5, 0.5]], "relaxed_in": "r²SCAN", "before_relaxation": {"source": "a calculated one from the Alexandria database", "space_group": "C2/m", "cell": {"a": 12.986, "b": 5.525, "c": 9.261, "beta": 132.96}, "sites": [["Sr", "4i", 0.2604, 0, 0.8021], ["Ag", "2a", 0, 0, 0], ["Au", "4i", 0.2511, 0, 0.3996], ["Au", "8j", 0.0019, 0.2491, 0.7406], ["Zn", "2d", 0, 0.5, 0.5]]}}, "notes_on_the_results": {"notes": ["No lower state came from starting with parallel spins."]}, "run_times": {"relaxation_and_ground_state": ["The learned potential PET-MAD, first guess at the structure, which DFT may not use (10 atoms): 15 s on 4 vCPUs (AMD EPYC).", "r²SCAN single point, 2 runs (10 atoms): 25 s (160 k-points, light settings) and 26 s (45 k-points, spin-polarised) on 4 vCPUs.", "r²SCAN single point, 3 runs (10 atoms): from 9 s (160 k-points, spin-polarised, light settings) to 14 s (384 k-points) on 16 vCPUs, summing to 33 s.", "r²SCAN relaxation (10 atoms, 160 k-points, 5 steps): 11 s on 16 vCPUs (AMD EPYC).", "r²SCAN single point with band energies (10 atoms, 180 k-points, bands at 276 k-points): 35 s on 16 vCPUs (Intel Xeon).", "r²SCAN single point with density of states (10 atoms, 108 k-points, 864-point k-mesh for the density of states): 20 s on 16 vCPUs (Intel Xeon).", "r²SCAN+SOC single point with density of states (10 atoms, 108 k-points, 864-point k-mesh for the density of states): 74 s on 16 vCPUs (Intel Xeon).", "Together these used 51 vCPU-minutes."]}}